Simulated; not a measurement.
{"material": "amorphous Si₀.₈Zn₀.₂O₁.₈ on monolayer WSe₂", "family": "amorphous insulators on monolayer channels", "design": {"channel": "WSe2", "host": "Si", "guest": "Zn", "share": 0.2, "nitrogen": 0}, "what": "one cell of amorphous Si₀.₈Zn₀.₂O₁.₈", "formula": "Zn8O72Si32", "method": "Quenched from the melt with the learned potential PET-MAD, which also gave the vibrations, and relaxed with its cell in r²SCAN (our DFT code). The gap with vibrations is from one snapshot, so its difference from the gap at rest is noisy. A gap is at Γ. It passes over one filled level for every 20 anions, and up to as many empty ones that are spread over fewer than ten atoms. The optical permittivity is from r²SCAN in VASP.", "check_against_measurements": {"summary": "This method failed its check, against 20 barriers for holes by photoemission on MoS₂ and WS₂ of one or more layers. A change of insulator was 1.31 eV off (root mean square), where 0.5 was allowed and predicting no change gives 1.28. The values were 1.0 eV off, and the worst, one each of TiO₂ and ZnO, 2.5 eV. Three changes of channel on silica were 0.95 eV off, against 0.57. Six conduction edges by internal photoemission were from 0.4 eV too low to 1.4 eV too high. These figures are from before hydrogen was tethered to the anions in the melt. The channel's gap, which the barrier for electrons subtracts, is unchecked, as are the density, the permittivity and the bonds.", "properties": {}}, "caveats": ["By our own rule, a cell is partly crystallised if its cations' strongest Bragg peak is over half a perfect crystal's. Glassy ones have 0.15 to 0.4 of it, and some lie between.", "The hybrid's gaps of these glasses can miss those of real films by about 2 eV either way. Silica's is 9.9 eV against a measured 8.9 (Afanas'ev and Stesmans, 2000)."], "quench_ps": 14.1, "partly_crystallised": false, "density_g_cm3": 2.424, "optical_permittivity_zz": 2.174, "gap_ev": {"r2scan": 4.714, "hse06": 5.981, "dielectric_dependent_pbe0": 8.932, "dielectric_dependent_pbe0_with_vibrations": 8.527}, "cations": {"Si": {"anions_around": 4.0, "median_bond_angstrom": 1.619}, "Zn": {"anions_around": 3.25, "median_bond_angstrom": 1.936}}, "largest_force_left_ev_angstrom": 0.049, "structure_from_learned_potential": {"lattice_angstrom": [[12.064, 0.0, 0.0], [0.0, 12.064, 0.0], [0.0, 0.0, 12.064]], "sites_fractional": [["O", 0.0677, 0.2854, 0.5703], ["O", 0.6126, 0.7645, 0.0977], ["O", 0.0274, 0.0323, 0.5541], ["Si", 0.941, 0.6416, 0.3347], ["Si", 0.2668, 0.9173, 0.8794], ["O", 0.0137, 0.3863, 0.7521], ["O", 0.2578, 0.4153, 0.392], ["Si", 0.5156, 0.4817, 0.8814], ["Si", 0.502, 0.4873, 0.538], ["O", 0.2078, 0.0283, 0.4207], ["Si", 0.2351, 0.1439, 0.75], ["O", 0.234, 0.5872, 0.0877], ["O", 0.0613, 0.4443, 0.1016], ["Si", 0.7626, 0.2351, 0.4135], ["Si", 0.5674, 0.0979, 0.4837], ["Si", 0.4848, 0.1594, 0.7164], ["Zn", 0.7885, 0.9855, 0.4461], ["O", 0.2822, 0.6131, 0.2953], ["Si", 0.6824, 0.3252, 0.7762], ["O", 0.5719, 0.2525, 0.7422], ["O", 0.6302, 0.4404, 0.8213], ["O", 0.4262, 0.3973, 0.6037], ["Zn", 0.6779, 0.8783, 0.6235], ["Si", 0.3172, 0.9109, 0.1279], ["O", 0.2265, 0.6098, 0.4985], ["O", 0.8698, 0.9329, 0.1516], ["O", 0.1349, 0.2096, 0.8012], ["Si", 0.7347, 0.4182, 0.5458], ["O", 0.3566, 0.2279, 0.7366], ["O", 0.265, 0.0407, 0.8266], ["O", 0.9783, 0.5267, 0.2808], ["O", 0.751, 0.8307, 0.3087], ["O", 0.81, 0.3537, 0.4561], ["O", 0.662, 0.196, 0.4933], ["O", 0.6904, 0.334, 0.092], ["Zn", 0.5117, 0.2428, 0.2909], ["Si", 0.5761, 0.891, 0.0683], ["O", 0.7621, 0.2599, 0.8562], ["O", 0.5096, 0.3686, 0.2133], ["O", 0.25, 0.9287, 0.0115], ["O", 0.5576, 0.8639, 0.7262], ["Si", 0.9381, 0.9868, 0.6492], ["O", 0.0927, 0.0942, 0.2454], ["O", 0.0165, 0.6696, 0.4432], ["O", 0.2905, 0.0074, 0.2166], ["O", 0.8097, 0.1458, 0.1271], ["Zn", 0.1136, 0.3618, 0.8671], ["Si", 0.3082, 0.6587, 0.1731], ["O", 0.2666, 0.2104, 0.3085], ["O", 0.5151, 0.6136, 0.8869], ["Zn", 0.9776, 0.09, 0.3393], ["O", 0.7128, 0.2516, 0.2888], ["O", 0.5566, 0.5869, 0.6135], ["O", 0.0029, 0.8908, 0.7164], ["O", 0.4266, 0.5418, 0.4434], ["Si", 0.8776, 0.8624, 0.2639], ["Si", 0.6809, 0.6424, 0.595], ["O", 0.2572, 0.3868, 0.1761], ["Si", 0.1204, 0.8293, 0.6956], ["O", 0.2202, 0.4086, 0.9589], ["O", 0.4381, 0.6433, 0.1473], ["Si", 0.7068, 0.715, 0.3607], ["O", 0.7694, 0.5459, 0.5683], ["O", 0.8525, 0.1381, 0.416], ["O", 0.8127, 0.0064, 0.9559], ["O", 0.3895, 0.8708, 0.8562], ["O", 0.1017, 0.7062, 0.6479], ["O", 0.0569, 0.5065, 0.5759], ["O", 0.8256, 0.9384, 0.5979], ["O", 0.407, 0.4345, 0.8131], ["Si", 0.0906, 0.3951, 0.6395], ["Si", 0.1628, 0.0162, 0.5448], ["Si", 0.5819, 0.4139, 0.112], ["Si", 0.3506, 0.375, 0.7111], ["O", 0.6287, 0.5407, 0.1296], ["O", 0.9203, 0.9384, 0.3641], ["Si", 0.9986, 0.4114, 0.2159], ["Zn", 0.8177, 0.1192, 0.8576], ["O", 0.9108, 0.0944, 0.7267], ["Si", 0.1957, 0.4572, 0.0779], ["O", 0.2231, 0.1072, 0.6229], ["Si", 0.7769, 0.2687, 0.1692], ["O", 0.0803, 0.3349, 0.2913], ["O", 0.4503, 0.9145, 0.1077], ["O", 0.1828, 0.8349, 0.8149], ["Si", 0.7883, 0.0179, 0.0842], ["Zn", 0.9957, 0.2211, 0.6955], ["O", 0.7446, 0.3522, 0.6603], ["Si", 0.0999, 0.6264, 0.5398], ["O", 0.492, 0.0617, 0.8061], ["O", 0.9483, 0.7482, 0.2513], ["O", 0.8089, 0.6282, 0.3597], ["O", 0.5845, 0.9055, 0.9344], ["O", 0.5082, 0.4192, 0.9999], ["O", 0.6331, 0.9804, 0.4938], ["O", 0.2798, 0.7897, 0.1715], ["Si", 0.506, 0.9296, 0.829], ["O", 0.5004, 0.118, 0.3715], ["O", 0.6732, 0.7312, 0.4913], ["O", 0.2231, 0.4028, 0.687], ["Si", 0.5692, 0.6553, 0.1642], ["Si", 0.2156, 0.3342, 0.2924], ["Si", 0.2137, 0.0844, 0.296], ["O", 0.4862, 0.1129, 0.5928], ["O", 0.887, 0.342, 0.1911], ["O", 0.7098, 0.7187, 0.6985], ["Zn", 0.5851, 0.7109, 0.7966], ["O", 0.5991, 0.6745, 0.2948], ["O", 0.6613, 0.9814, 0.119], ["O", 0.1895, 0.8962, 0.6], ["O", 0.6093, 0.4218, 0.4918], ["Si", 0.2975, 0.5432, 0.4063]]}, "structure_after_r2scan": {"lattice_angstrom": [[12.065, -0.124, -0.101], [-0.124, 11.935, 0.046], [-0.101, 0.046, 12.247]], "sites_fractional": [["O", 0.0663, 0.2806, 0.5714], ["O", 0.6054, 0.7655, 0.1023], ["O", 0.0259, 0.0324, 0.5593], ["Si", 0.9436, 0.6436, 0.3365], ["Si", 0.2674, 0.9153, 0.8785], ["O", 0.0206, 0.3849, 0.7492], ["O", 0.2566, 0.4156, 0.3941], ["Si", 0.5211, 0.48, 0.8771], ["Si", 0.5037, 0.4892, 0.5349], ["O", 0.199, 0.0253, 0.4199], ["Si", 0.2383, 0.1422, 0.7445], ["O", 0.2281, 0.5867, 0.0909], ["O", 0.0573, 0.4409, 0.1054], ["Si", 0.7612, 0.2388, 0.413], ["Si", 0.5671, 0.0976, 0.4853], ["Si", 0.4877, 0.158, 0.7158], ["Zn", 0.7892, 0.9872, 0.4478], ["O", 0.2779, 0.6157, 0.2971], ["Si", 0.6875, 0.3276, 0.7728], ["O", 0.5763, 0.2522, 0.7418], ["O", 0.6355, 0.4416, 0.8189], ["O", 0.4298, 0.3959, 0.5999], ["Zn", 0.6743, 0.884, 0.6258], ["Si", 0.3146, 0.9138, 0.1267], ["O", 0.2284, 0.6118, 0.4987], ["O", 0.8696, 0.9352, 0.1545], ["O", 0.1421, 0.2088, 0.7969], ["Si", 0.7355, 0.4221, 0.5436], ["O", 0.3611, 0.2266, 0.7319], ["O", 0.2671, 0.0374, 0.8198], ["O", 0.984, 0.5306, 0.2821], ["O", 0.7509, 0.8282, 0.3054], ["O", 0.8093, 0.3589, 0.4553], ["O", 0.6635, 0.197, 0.4934], ["O", 0.6886, 0.3325, 0.0924], ["Zn", 0.5078, 0.2388, 0.2887], ["Si", 0.5723, 0.8932, 0.072], ["O", 0.7712, 0.2633, 0.8496], ["O", 0.5042, 0.3603, 0.2034], ["O", 0.2515, 0.9314, 0.0083], ["O", 0.5613, 0.8648, 0.7339], ["Si", 0.9382, 0.9841, 0.6522], ["O", 0.0879, 0.0921, 0.2429], ["O", 0.0185, 0.6724, 0.4448], ["O", 0.2842, 0.0068, 0.2165], ["O", 0.8094, 0.148, 0.1352], ["Zn", 0.1216, 0.3616, 0.8627], ["Si", 0.3044, 0.6582, 0.1753], ["O", 0.2627, 0.2089, 0.3117], ["O", 0.5226, 0.6132, 0.8845], ["Zn", 0.9725, 0.0978, 0.333], ["O", 0.7072, 0.2534, 0.2903], ["O", 0.5597, 0.5878, 0.6116], ["O", 0.001, 0.8833, 0.7147], ["O", 0.4264, 0.5452, 0.443], ["Si", 0.8774, 0.8646, 0.2661], ["Si", 0.6837, 0.6463, 0.5919], ["O", 0.2531, 0.387, 0.1812], ["Si", 0.1196, 0.826, 0.6959], ["O", 0.2177, 0.4044, 0.9667], ["O", 0.4333, 0.6389, 0.152], ["Si", 0.7085, 0.711, 0.3589], ["O", 0.7724, 0.5504, 0.5689], ["O", 0.8517, 0.1431, 0.4127], ["O", 0.811, 0.0118, 0.9627], ["O", 0.3889, 0.8677, 0.8577], ["O", 0.1041, 0.7012, 0.6486], ["O", 0.059, 0.5025, 0.5706], ["O", 0.8239, 0.94, 0.5982], ["O", 0.4114, 0.434, 0.8071], ["Si", 0.0936, 0.3923, 0.6367], ["Si", 0.1596, 0.0159, 0.5443], ["Si", 0.5788, 0.4099, 0.1071], ["Si", 0.355, 0.3741, 0.7053], ["O", 0.6229, 0.5392, 0.1269], ["O", 0.9184, 0.9427, 0.3654], ["Si", 0.9977, 0.4131, 0.22], ["Zn", 0.8214, 0.1203, 0.8602], ["O", 0.9141, 0.0887, 0.7333], ["Si", 0.191, 0.4546, 0.082], ["O", 0.2257, 0.1085, 0.6184], ["Si", 0.7729, 0.2706, 0.174], ["O", 0.0774, 0.3335, 0.2946], ["O", 0.4482, 0.9209, 0.1102], ["O", 0.1815, 0.8316, 0.8148], ["Si", 0.7875, 0.0202, 0.0888], ["Zn", 0.9971, 0.2179, 0.697], ["O", 0.7445, 0.3548, 0.6566], ["Si", 0.1022, 0.6255, 0.5393], ["O", 0.4929, 0.0612, 0.8066], ["O", 0.9503, 0.7523, 0.2551], ["O", 0.8116, 0.626, 0.3596], ["O", 0.5819, 0.9086, 0.9406], ["O", 0.5111, 0.4131, 0.992], ["O", 0.6325, 0.9797, 0.4941], ["O", 0.2785, 0.7901, 0.1687], ["Si", 0.5062, 0.9285, 0.8333], ["O", 0.4958, 0.1183, 0.3764], ["O", 0.6754, 0.7303, 0.4858], ["O", 0.2279, 0.4019, 0.6817], ["Si", 0.565, 0.6522, 0.166], ["Si", 0.2128, 0.3337, 0.2959], ["Si", 0.2081, 0.0814, 0.2961], ["O", 0.4905, 0.11, 0.5948], ["O", 0.8819, 0.3468, 0.1996], ["O", 0.7116, 0.7254, 0.6929], ["Zn", 0.5919, 0.7105, 0.7936], ["O", 0.6002, 0.6664, 0.2943], ["O", 0.6606, 0.9832, 0.1228], ["O", 0.187, 0.896, 0.6019], ["O", 0.6101, 0.4261, 0.4879], ["Si", 0.2963, 0.5459, 0.4072]]}, "run_times": ["r²SCAN and HSE06 on the channel in our DFT code, 2 runs (3 to 12 atoms): 24 to 45 s each on 16 vCPUs (AMD EPYC, Intel Xeon).", "melt, quench and vibrations of the glass with PET-MAD, 6 runs (112 atoms): 1,899 to 2,480 s each on 4 vCPUs (AMD EPYC).", "r²SCAN relaxation of the glass in our DFT code, 6 runs (112 atoms): 128 to 332 s each on 16 vCPUs (AMD EPYC).", "levels of the glass in our DFT code, once with HSE06 and twice with dielectric-dependent PBE0, 6 runs (112 atoms): 210 to 525 s each on 16 vCPUs (AMD EPYC, Intel Xeon).", "melt and quench of the film with PET-MAD, 16 runs (152 atoms): 908 to 1,952 s each on 4 vCPUs (AMD EPYC, Intel Xeon).", "relaxation of the sheet on the film with PET-MAD and D3, 16 runs (188 atoms): 293 to 1,693 s each on 4 vCPUs (AMD EPYC, Intel Xeon).", "r²SCAN+rVV10 relaxation of the stack in our DFT code, 16 runs (188 atoms): 81 to 198 s each on 16 vCPUs (AMD EPYC, Intel Xeon)."]}